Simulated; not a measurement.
{"material": "amorphous As₁₄Sn₁₁Te₇₅", "nominal_atomic_percent": {"As": 14.0, "Sn": 11.0, "Te": 75.0}, "how_its_cells_were_made": "A learned potential (a NEP) cooled 6 melts of about 100 atoms (starting temperature 1200 K) at 0.7 K/ps, under 0.3 GPa, and another, PET-MAD, annealed them. VASP, in r²SCAN+rVV10 without spin, then relaxed each glass's atoms and volume at 0 K. The melts were cooled under a load, which was chosen to bring six trial glasses near their measured densities. So fast a quench leaves more disorder than a real glass has, and the composition may really crystallise or unmix.", "cell": "Number 6 of 6. One cell's values scatter about the glass's.", "atoms_in_the_cell": {"As": 14, "Sn": 11, "Te": 75}, "structure": {"method": "A learned potential's quench, last relaxed in r²SCAN+rVV10 by our DFT code.", "cubic_cell_side_angstrom": 15.1, "positions_angstrom": {"As": [[7.6, 13.64, 7.36], [3.24, 13.52, 6.78], [0.18, 5.0, 8.62], [0.89, 11.35, 12.47], [13.43, 11.58, 5.26], [7.74, 9.6, 11.26], [1.62, 13.33, 8.71], [3.01, 14.98, 0.43], [14.81, 14.35, 7.4], [2.22, 6.14, 9.6], [3.29, 2.33, 0.74], [5.49, 10.92, 1.36], [12.07, 2.31, 2.89], [4.85, 5.18, 3.17]], "Sn": [[9.4, 2.22, 9.77], [10.21, 6.77, 10.06], [10.26, 6.26, 2.72], [9.54, 11.0, 0.04], [11.09, 0.04, 7.26], [9.41, 14.14, 3.85], [6.24, 2.11, 1.04], [8.21, 10.21, 4.0], [3.78, 3.1, 6.67], [6.26, 5.74, 11.2], [14.58, 3.09, 15.05]], "Te": [[8.03, 4.78, 8.98], [14.5, 13.1, 11.25], [4.82, 15.08, 8.27], [12.97, 12.92, 1.62], [2.4, 8.96, 1.72], [10.02, 10.84, 12.07], [3.88, 4.07, 9.54], [6.19, 8.04, 7.94], [9.71, 12.46, 6.33], [13.24, 2.95, 12.02], [4.72, 11.55, 9.73], [10.69, 11.58, 2.88], [13.2, 11.48, 7.96], [3.43, 0.19, 10.71], [0.83, 10.82, 8.07], [5.75, 10.65, 13.65], [6.67, 13.22, 1.47], [1.4, 3.08, 2.49], [3.69, 6.23, 13.53], [8.37, 1.07, 6.96], [13.88, 0.87, 9.32], [3.37, 8.98, 13.78], [2.89, 7.36, 7.36], [1.99, 5.26, 5.8], [11.69, 6.78, 13.94], [0.06, 10.75, 1.13], [11.97, 13.0, 14.17], [4.38, 11.13, 6.92], [12.15, 0.15, 4.41], [8.31, 7.38, 12.54], [6.75, 4.95, 1.35], [1.25, 2.57, 9.37], [2.11, 2.99, 13.59], [0.4, 14.85, 0.13], [1.05, 6.31, 12.51], [11.85, 6.59, 7.25], [3.22, 14.23, 2.94], [10.45, 3.44, 12.23], [10.83, 0.55, 13.85], [8.12, 13.33, 9.92], [13.23, 6.11, 3.04], [14.76, 6.2, 0.04], [13.6, 5.54, 10.67], [5.86, 11.86, 4.17], [5.07, 7.69, 3.91], [7.48, 9.17, 1.34], [12.04, 9.34, 10.78], [4.5, 13.12, 12.39], [6.28, 4.06, 5.14], [10.9, 8.84, 5.95], [0.78, 0.17, 12.49], [0.87, 11.83, 4.53], [7.04, 13.46, 13.61], [8.72, 9.08, 8.78], [9.38, 1.11, 1.04], [10.63, 14.46, 10.21], [14.14, 9.98, 13.82], [6.94, 1.36, 11.05], [9.76, 4.21, 6.36], [0.62, 14.95, 3.76], [0.99, 1.26, 6.18], [1.12, 9.53, 10.56], [11.45, 8.75, 0.8], [9.72, 3.29, 3.59], [13.51, 9.01, 4.68], [7.04, 3.46, 12.85], [13.7, 3.77, 4.42], [1.91, 5.84, 1.83], [7.58, 7.57, 5.1], [5.37, 1.67, 3.91], [10.5, 4.73, 0.28], [1.47, 9.03, 4.42], [11.85, 2.89, 7.82], [4.82, 8.77, 10.33], [13.96, 7.84, 8.68]]}}, "density": {"method": "The volume that VASP's r²SCAN+rVV10 gave after the learned potential's quench.", "known_error": "It was about 4% under the measured density in 32 chalcogenide glasses and films.", "g_per_cm3": 5.75}, "thermal_conductivity": {"method": "Calculated by the harmonic theory of Allen and Feldman, in r²SCAN+rVV10 without spin, by our plane-wave PAW DFT code. That relaxed the cell's atoms again at its volume, to 0.003 eV/Å, and found its force constants by perturbation theory, at 300 eV and Γ. They were interpolated to 4×4×4 wavevectors. The long-ranged forces of the Born charges are left out in this cell, where the filled and empty levels at that k-point, which may be a defect's, lie within 0.5 eV, and the levels there are smeared by 0.05 eV. A mode's diffusivity sums its couplings to the others by the heat flux, and we gave that sum's delta function a Gaussian's standard deviation of 0.26 meV, which is four spacings of the lower half of the modes. The modes have Bose–Einstein statistics, and the structure is frozen at every temperature. Anharmonicity, the long free paths of sound waves, any electrons' heat and a film's interfaces are left out.", "known_error": "It usually reads low, and it failed its check on changes. For about 35 chalcogenide glasses and films at room temperature, it gave a median of about 0.75 of the measured value, and 0.6 to 1.15 for eight in ten. Most bulk selenides read about 0.7, as did Ge₂Sb₂Te₅, the best-measured film, while one laboratory's films and two Te-rich glasses mostly read high. It followed the changes among bulk Ge–Ga–Se glasses, but among like tellurides it did worse than assuming none. Other temperatures are unchecked, and many such glasses soften or crystallise below 600 K.", "cautions": ["Some of these results are doubtful; see the notes after them."], "at_300_k_w_per_m_k": 0.145, "along_x_y_and_z_at_300_k_w_per_m_k": [0.127, 0.147, 0.163], "by_temperature_w_per_m_k": {"100 K": 0.138, "150 K": 0.143, "200 K": 0.144, "250 K": 0.145, "300 K": 0.145, "400 K": 0.146, "500 K": 0.146, "600 K": 0.146}, "notes_on_the_results": {"cautions": ["In this cell, some interpolated modes away from Γ are imaginary, and are left out."]}}, "run_times": ["r²SCAN+rVV10 relaxation, perturbation theory and Allen–Feldman sums in our DFT code (100 atoms): 3,827 s on 16 vCPUs (AMD EPYC)."]}